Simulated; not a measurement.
{"material": "amorphous Mg₀.₈Sc₀.₂O₀.₉₄N₀.₁ on InAs", "family": "amorphous insulators on silicon, germanium and other cubic channels", "design": {"channel": "InAs", "host": "Mg", "guest": "Sc", "share": 0.2, "nitrogen": 0.1}, "what": "one periodic stack of amorphous Mg₀.₈Sc₀.₂O₀.₉₄N₀.₁ and InAs(001), with two interfaces", "formula": "In48Mg76Sc19As40N11O100", "method": "A stack is periodic, with two abrupt interfaces on InAs(001), and has no native oxide, interlayer, hydrogen or fixed charge. Both of the channel's faces end in In. The insulator has just enough extra anions to take the electrons of the faces' cut bonds. The insulator was melted and quenched between the faces by the learned potential PET-MAD, with every mass set to 25 u, under restraints that keep the channel whole, its back bonds free of anions, the anions apart and the film unpolarised. Then r²SCAN relaxed it for up to about eight steps at one k-point, with the channel's inner planes held, and lined up the two sides by the potentials at their atoms. The insulator's edges are medians over 6 cells of the glass alone, which PET-MAD quenched and r²SCAN relaxed. They are from PBE0 with 1/ε∞ of exact exchange, in one snapshot of PET-MAD's zero-point and 300 K vibrations. The channel's edges are HSE06's at r²SCAN's lattice, with the valence edge raised as spin–orbit coupling raises r²SCAN's. The code is our DFT code, but for the channel's lattice and spin–orbit shift and the glass's ε∞, which are VASP's.", "check_against_measurements": {"summary": "This method failed its check, against internal photoemission from one group on 12 channels and photoemission from seven groups on silicon. Between channels, a change in the insulator's conduction edge over the channel's valence edge was 0.68 eV off (root mean square), where 0.5 was allowed and predicting no change gives 0.70. A change of insulator was 0.69 eV off for electrons, against 0.64, and 0.87 for holes, against 0.92. Without silica, both were about twice as far off as predicting no change. Against internal photoemission, the conduction edges of insulators other than silica lay 0.5 eV too low on silicon, on average, and 0.5 eV too high on germanium. Barriers for holes were 0.7 eV too high on average, and Al₂O₃'s and HfO₂'s on silicon 0.9 to 2.3 eV too high. Nine of the alloy channels weren't compared, SiGe among them. The channel's gap, which the barrier for electrons subtracts, is unchecked, as are the density, the permittivity and the bonds.", "properties": {}}, "caveats": ["The potential feels no long-range field, and it sets where the ions near the interface end up, and so the interface's dipole. Melting eight pairs again in r²SCAN moved their mean barriers by up to 0.7 eV, and the standard errors leave that out.", "A stack has a gap if r²SCAN gives it over 0.3 eV at its one k-point. The others are averaged in, and the mean is unsound if they are the majority.", "By our own rule, a cell is partly crystallised if its cations' strongest Bragg peak is over half a perfect crystal's. Glassy ones have 0.15 to 0.4 of it, and some lie between.", "The hybrid's gaps of these glasses can miss those of real films by about 2 eV either way. Silica's is 9.9 eV against a measured 8.9 (Afanas'ev and Stesmans, 2000)."], "this_stack": {"electron_barrier_ev": 2.402, "hole_barrier_ev": 2.069, "r2scan_gap_at_one_k_point_ev": 0.292}, "mean_of_all_stacks": {"electron_barrier_ev": 2.784, "hole_barrier_ev": 1.686, "percent_with_a_gap": 90.0}, "partly_crystallised": false, "strongest_bragg_peak_of_the_cations": 0.201, "mean_atom_of_the_channel_faces": {"bonds_to_insulator_anions": 2.188, "bonds_to_insulator_cations": 0.438, "bonds_along_the_face": 0.0, "share_with_under_four_bonds": 0.0}, "largest_force_left_ev_angstrom": 0.821, "quench_ps": 14.4, "structure_from_learned_potential": {"lattice_angstrom": [[12.219, 0.0, 0.0], [0.0, 12.219, 0.0], [0.0, 0.0, 34.113]], "sites_fractional": [["In", 0.0358, 0.0248, 0.4645], ["In", 0.2423, 0.2445, 0.4499], ["In", 0.054, 0.5295, 0.4433], ["In", 0.258, 0.7559, 0.4372], ["In", 0.4724, 0.9639, 0.4492], ["In", 0.7395, 0.2416, 0.4463], ["In", 0.4589, 0.4702, 0.4383], ["In", 0.7945, 0.813, 0.4464], ["As", 0.1348, 0.375, 0.4], ["As", 0.3763, 0.1226, 0.407], ["As", 0.1193, 0.8905, 0.4058], ["As", 0.3802, 0.627, 0.3964], ["As", 0.6251, 0.3761, 0.402], ["As", 0.8833, 0.1197, 0.4088], ["As", 0.6319, 0.889, 0.4028], ["As", 0.8798, 0.6299, 0.4118], ["In", 0.995, 0.2477, 0.3594], ["In", 0.2501, 0.0022, 0.3582], ["In", 0.002, 0.7554, 0.3592], ["In", 0.2507, 0.5008, 0.3543], ["In", 0.4991, 0.2464, 0.3575], ["In", 0.7591, 0.012, 0.3577], ["In", 0.5129, 0.759, 0.3564], ["In", 0.7544, 0.5041, 0.3577], ["As", 0.125, 0.125, 0.3134], ["As", 0.375, 0.375, 0.3134], ["As", 0.125, 0.625, 0.3134], ["As", 0.375, 0.875, 0.3134], ["As", 0.625, 0.125, 0.3134], ["As", 0.875, 0.375, 0.3134], ["As", 0.625, 0.625, 0.3134], ["As", 0.875, 0.875, 0.3134], ["In", 0.0, 0.0, 0.2686], ["In", 0.25, 0.25, 0.2686], ["In", 0.0, 0.5, 0.2686], ["In", 0.25, 0.75, 0.2686], ["In", 0.5, 0.0, 0.2686], ["In", 0.75, 0.25, 0.2686], ["In", 0.5, 0.5, 0.2686], ["In", 0.75, 0.75, 0.2686], ["As", 0.125, 0.375, 0.2239], ["As", 0.375, 0.125, 0.2239], ["As", 0.125, 0.875, 0.2239], ["As", 0.375, 0.625, 0.2239], ["As", 0.625, 0.375, 0.2239], ["As", 0.875, 0.125, 0.2239], ["As", 0.625, 0.875, 0.2239], ["As", 0.875, 0.625, 0.2239], ["In", 0.0, 0.25, 0.1791], ["In", 0.25, 0.0, 0.1791], ["In", 0.0, 0.75, 0.1791], ["In", 0.25, 0.5, 0.1791], ["In", 0.5, 0.25, 0.1791], ["In", 0.75, 0.0, 0.1791], ["In", 0.5, 0.75, 0.1791], ["In", 0.75, 0.5, 0.1791], ["As", 0.125, 0.125, 0.1343], ["As", 0.375, 0.375, 0.1343], ["As", 0.125, 0.625, 0.1343], ["As", 0.375, 0.875, 0.1343], ["As", 0.625, 0.125, 0.1343], ["As", 0.875, 0.375, 0.1343], ["As", 0.625, 0.625, 0.1343], ["As", 0.875, 0.875, 0.1343], ["In", 0.001, 0.9951, 0.0912], ["In", 0.2508, 0.2544, 0.0887], ["In", 0.9982, 0.5099, 0.0848], ["In", 0.2426, 0.7556, 0.0884], ["In", 0.4956, 0.0026, 0.0904], ["In", 0.7434, 0.2602, 0.0908], ["In", 0.4994, 0.5059, 0.0885], ["In", 0.7509, 0.753, 0.0867], ["As", 0.1427, 0.3907, 0.0406], ["As", 0.3766, 0.1255, 0.0421], ["As", 0.1007, 0.863, 0.0417], ["As", 0.3764, 0.634, 0.0411], ["As", 0.637, 0.3933, 0.04], ["As", 0.8729, 0.1301, 0.0491], ["As", 0.6194, 0.8848, 0.0439], ["As", 0.8726, 0.6435, 0.0325], ["In", 0.0223, 0.2368, 0.0109], ["In", 0.2092, 0.0195, 0.009], ["In", 0.951, 0.789, 0.9742], ["In", 0.3006, 0.4818, 0.9911], ["In", 0.5102, 0.2557, 0.001], ["In", 0.7226, 0.0402, 0.005], ["In", 0.5062, 0.7542, 0.9947], ["In", 0.7219, 0.5517, 0.986], ["N", 0.8104, 0.05, 0.87], ["O", 0.3821, 0.8514, 0.8194], ["Mg", 0.134, 0.7001, 0.8187], ["N", 0.3872, 0.0254, 0.6508], ["O", 0.3605, 0.7362, 0.6237], ["Mg", 0.0912, 0.6831, 0.5197], ["Mg", 0.0531, 0.0764, 0.7444], ["Sc", 0.3057, 0.3788, 0.5915], ["Mg", 0.8839, 0.2111, 0.5383], ["Sc", 0.6679, 0.6084, 0.8246], ["Sc", 0.5463, 0.9476, 0.7279], ["Mg", 0.0929, 0.3293, 0.7605], ["O", 0.6697, 0.1875, 0.9729], ["O", 0.3095, 0.9945, 0.5688], ["Mg", 0.5621, 0.4285, 0.7673], ["Mg", 0.0719, 0.3256, 0.5206], ["Sc", 0.3485, 0.2377, 0.8105], ["O", 0.6261, 0.9317, 0.7795], ["N", 0.2238, 0.7755, 0.7083], ["Mg", 0.9285, 0.501, 0.8327], ["Mg", 0.753, 0.5262, 0.7448], ["Sc", 0.877, 0.7503, 0.8023], ["Mg", 0.7714, 0.9261, 0.7505], ["O", 0.4047, 0.3928, 0.7811], ["Mg", 0.863, 0.0678, 0.8132], ["Mg", 0.735, 0.126, 0.6733], ["O", 0.4019, 0.2612, 0.6146], ["O", 0.5512, 0.5095, 0.4873], ["Mg", 0.4882, 0.9797, 0.8083], ["O", 0.3999, 0.9845, 0.7554], ["O", 0.1096, 0.413, 0.9135], ["Mg", 0.7088, 0.9173, 0.8366], ["O", 0.5114, 0.6017, 0.8093], ["O", 0.8205, 0.302, 0.4948], ["Mg", 0.6409, 0.2444, 0.8191], ["Mg", 0.0788, 0.2429, 0.9288], ["Mg", 0.4604, 0.2323, 0.6715], ["O", 0.1071, 0.6479, 0.6166], ["Mg", 0.7394, 0.6663, 0.5549], ["Mg", 0.462, 0.8567, 0.884], ["O", 0.3243, 0.2354, 0.706], ["O", 0.9471, 0.56, 0.8879], ["N", 0.6205, 0.6677, 0.9605], ["O", 0.8272, 0.7865, 0.9265], ["Mg", 0.44, 0.0533, 0.543], ["Mg", 0.3262, 0.8955, 0.6181], ["Sc", 0.2396, 0.4837, 0.7977], ["O", 0.2573, 0.922, 0.9603], ["O", 0.152, 0.862, 0.7901], ["O", 0.2285, 0.4137, 0.6406], ["Sc", 0.3237, 0.0661, 0.7124], ["O", 0.1707, 0.0058, 0.7145], ["O", 0.3992, 0.3555, 0.9691], ["O", 0.0686, 0.5474, 0.8027], ["O", 0.6065, 0.2271, 0.4918], ["Mg", 0.0709, 0.8041, 0.8932], ["Mg", 0.2551, 0.6627, 0.5878], ["O", 0.7349, 0.8308, 0.5489], ["O", 0.5672, 0.1083, 0.5729], ["O", 0.8337, 0.389, 0.8604], ["Mg", 0.9249, 0.4989, 0.5333], ["Mg", 0.3111, 0.6152, 0.8952], ["O", 0.9677, 0.062, 0.6558], ["Mg", 0.2265, 0.6085, 0.7245], ["Sc", 0.2966, 0.827, 0.7637], ["O", 0.1783, 0.6359, 0.4728], ["O", 0.5063, 0.3747, 0.6944], ["Mg", 0.6754, 0.8293, 0.9437], ["Mg", 0.1304, 0.7697, 0.6587], ["Mg", 0.4032, 0.9896, 0.9423], ["O", 0.5602, 0.6736, 0.5575], ["Mg", 0.9663, 0.2116, 0.6771], ["Mg", 0.8504, 0.3647, 0.6069], ["Mg", 0.4591, 0.4487, 0.8426], ["Sc", 0.561, 0.0208, 0.6306], ["Mg", 0.3896, 0.6918, 0.8291], ["Mg", 0.3559, 0.3952, 0.7236], ["Sc", 0.1905, 0.1282, 0.5325], ["Sc", 0.6904, 0.3618, 0.5274], ["O", 0.975, 0.724, 0.7523], ["Mg", 0.2598, 0.9427, 0.8425], ["Mg", 0.2197, 0.3723, 0.8719], ["O", 0.5633, 0.8699, 0.6131], ["O", 0.5397, 0.966, 0.507], ["O", 0.0754, 0.582, 0.6974], ["O", 0.4878, 0.7866, 0.7204], ["Mg", 0.6661, 0.3353, 0.6845], ["Sc", 0.1104, 0.1727, 0.842], ["O", 0.1171, 0.1328, 0.9749], ["Mg", 0.723, 0.8564, 0.6046], ["O", 0.8183, 0.2476, 0.6955], ["N", 0.1089, 0.1882, 0.4846], ["O", 0.7418, 0.7513, 0.8386], ["O", 0.8399, 0.5699, 0.6995], ["Mg", 0.1182, 0.9054, 0.5702], ["Mg", 0.3695, 0.7319, 0.6831], ["Sc", 0.698, 0.5714, 0.4756], ["O", 0.6919, 0.5767, 0.8798], ["O", 0.1651, 0.9021, 0.6251], ["N", 0.9911, 0.3597, 0.645], ["O", 0.6797, 0.7275, 0.4821], ["O", 0.742, 0.2767, 0.575], ["O", 0.9385, 0.2921, 0.9596], ["Sc", 0.9552, 0.7333, 0.5998], ["Mg", 0.4542, 0.2856, 0.5072], ["Mg", 0.5397, 0.1117, 0.8722], ["O", 0.1986, 0.7697, 0.5486], ["O", 0.3582, 0.8533, 0.4733], ["O", 0.6963, 0.3784, 0.741], ["O", 0.7044, 0.0111, 0.7085], ["O", 0.5099, 0.869, 0.9452], ["O", 0.9456, 0.9584, 0.7279], ["O", 0.1926, 0.2953, 0.5604], ["O", 0.4439, 0.695, 0.8839], ["Mg", 0.8986, 0.7161, 0.7017], ["O", 0.1786, 0.1596, 0.8982], ["Mg", 0.1862, 0.2773, 0.6792], ["O", 0.7663, 0.8019, 0.7096], ["O", 0.9887, 0.7682, 0.8418], ["Mg", 0.557, 0.2668, 0.5952], ["O", 0.6011, 0.5797, 0.7363], ["O", 0.2693, 0.1024, 0.8268], ["Mg", 0.1233, 0.0252, 0.6595], ["Mg", 0.0984, 0.5803, 0.9121], ["N", 0.1785, 0.3144, 0.8143], ["Mg", 0.4529, 0.6372, 0.7556], ["O", 0.9556, 0.3549, 0.5599], ["N", 0.7637, 0.009, 0.6271], ["Mg", 0.8385, 0.2236, 0.8598], ["Mg", 0.3088, 0.1293, 0.6143], ["O", 0.9059, 0.9055, 0.4784], ["Mg", 0.2753, 0.8858, 0.5199], ["Mg", 0.7132, 0.1109, 0.9176], ["O", 0.5696, 0.9575, 0.861], ["Mg", 0.3249, 0.1309, 0.8844], ["Sc", 0.9334, 0.4002, 0.9089], ["N", 0.7593, 0.5186, 0.5259], ["Mg", 0.8544, 0.9212, 0.5321], ["O", 0.5201, 0.4472, 0.8986], ["O", 0.3498, 0.9727, 0.889], ["O", 0.7655, 0.4272, 0.9404], ["Sc", 0.8656, 0.937, 0.6778], ["O", 0.523, 0.3728, 0.5523], ["O", 0.5042, 0.1541, 0.8171], ["N", 0.2877, 0.6543, 0.7816], ["O", 0.3674, 0.2901, 0.8665], ["O", 0.0738, 0.2202, 0.7189], ["Mg", 0.4921, 0.5335, 0.5415], ["Mg", 0.7248, 0.1219, 0.5874], ["Mg", 0.8247, 0.6717, 0.8881], ["Mg", 0.8788, 0.4122, 0.6872], ["O", 0.9878, 0.2505, 0.879], ["Sc", 0.0916, 0.5006, 0.6479], ["O", 0.0748, 0.4773, 0.5034], ["O", 0.4561, 0.1446, 0.9218], ["O", 0.0747, 0.7111, 0.9444], ["Mg", 0.6454, 0.0864, 0.5172], ["O", 0.7964, 0.6957, 0.6102], ["O", 0.9395, 0.4008, 0.747], ["Mg", 0.0296, 0.9262, 0.8222], ["O", 0.1404, 0.9733, 0.5153], ["O", 0.791, 0.206, 0.8015], ["Mg", 0.1405, 0.0092, 0.923], ["Mg", 0.5192, 0.7182, 0.6112], ["O", 0.3794, 0.5743, 0.7055], ["O", 0.614, 0.4073, 0.8232], ["Mg", 0.5545, 0.604, 0.9109], ["Mg", 0.8678, 0.9485, 0.9126], ["O", 0.8531, 0.9136, 0.7995], ["O", 0.3516, 0.1626, 0.5152], ["O", 0.201, 0.4417, 0.7395], ["O", 0.0205, 0.0841, 0.8014], ["Mg", 0.2455, 0.4996, 0.504], ["Mg", 0.7831, 0.3033, 0.976], ["Mg", 0.4481, 0.3113, 0.9165], ["Mg", 0.0813, 0.8515, 0.7357], ["O", 0.8221, 0.5805, 0.7942], ["Mg", 0.8201, 0.2871, 0.7541], ["O", 0.6595, 0.2319, 0.8803], ["O", 0.0077, 0.9202, 0.9373], ["O", 0.9595, 0.8875, 0.5759], ["Mg", 0.6297, 0.7199, 0.7062], ["O", 0.1688, 0.1696, 0.636], ["Mg", 0.2175, 0.7574, 0.9638], ["O", 0.7946, 0.0732, 0.5377], ["O", 0.6154, 0.2084, 0.6469], ["O", 0.5938, 0.6412, 0.6553], ["O", 0.958, 0.6533, 0.5477], ["O", 0.9651, 0.8027, 0.6596], ["Mg", 0.7448, 0.5858, 0.6485], ["Mg", 0.5949, 0.8102, 0.5234], ["O", 0.7507, 0.4286, 0.6464], ["Mg", 0.0691, 0.262, 0.6005], ["N", 0.4734, 0.0475, 0.6814], ["O", 0.3067, 0.5038, 0.8534], ["Mg", 0.9301, 0.0323, 0.6014], ["O", 0.3209, 0.5272, 0.5564], ["Sc", 0.999, 0.5555, 0.7491], ["O", 0.2676, 0.6021, 0.9491], ["O", 0.0154, 0.1357, 0.567], ["O", 0.1176, 0.9455, 0.8691], ["Mg", 0.5195, 0.5288, 0.6856], ["O", 0.1813, 0.69, 0.8749], ["O", 0.3442, 0.3852, 0.4761], ["O", 0.7419, 0.9792, 0.9494], ["Sc", 0.6797, 0.4072, 0.8845]]}, "structure_after_r2scan": {"lattice_angstrom": [[12.219, 0.0, 0.0], [0.0, 12.219, 0.0], [0.0, 0.0, 34.113]], "sites_fractional": [["In", 0.0486, 0.0061, 0.4704], ["In", 0.2431, 0.2346, 0.4483], ["In", 0.0661, 0.5212, 0.4467], ["In", 0.2681, 0.7408, 0.4417], ["In", 0.4846, 0.9481, 0.4543], ["In", 0.7367, 0.226, 0.4501], ["In", 0.4559, 0.4551, 0.4426], ["In", 0.8038, 0.8014, 0.4494], ["As", 0.1347, 0.3666, 0.4006], ["As", 0.3852, 0.1106, 0.4104], ["As", 0.129, 0.8798, 0.4094], ["As", 0.3854, 0.6148, 0.3981], ["As", 0.629, 0.3714, 0.4062], ["As", 0.8844, 0.1095, 0.411], ["As", 0.6376, 0.8763, 0.4053], ["As", 0.89, 0.6234, 0.414], ["In", 0.9895, 0.2428, 0.3604], ["In", 0.2518, 0.0007, 0.3605], ["In", 0.0026, 0.7539, 0.3613], ["In", 0.2489, 0.4983, 0.3556], ["In", 0.4984, 0.2441, 0.3602], ["In", 0.7556, 0.0078, 0.3595], ["In", 0.5114, 0.7554, 0.3579], ["In", 0.7572, 0.5065, 0.3605], ["As", 0.125, 0.125, 0.3134], ["As", 0.375, 0.375, 0.3134], ["As", 0.125, 0.625, 0.3134], ["As", 0.375, 0.875, 0.3134], ["As", 0.625, 0.125, 0.3134], ["As", 0.875, 0.375, 0.3134], ["As", 0.625, 0.625, 0.3134], ["As", 0.875, 0.875, 0.3134], ["In", 0.0, 0.0, 0.2686], ["In", 0.25, 0.25, 0.2686], ["In", 0.0, 0.5, 0.2686], ["In", 0.25, 0.75, 0.2686], ["In", 0.5, 0.0, 0.2686], ["In", 0.75, 0.25, 0.2686], ["In", 0.5, 0.5, 0.2686], ["In", 0.75, 0.75, 0.2686], ["As", 0.125, 0.375, 0.2239], ["As", 0.375, 0.125, 0.2239], ["As", 0.125, 0.875, 0.2239], ["As", 0.375, 0.625, 0.2239], ["As", 0.625, 0.375, 0.2239], ["As", 0.875, 0.125, 0.2239], ["As", 0.625, 0.875, 0.2239], ["As", 0.875, 0.625, 0.2239], ["In", 0.0, 0.25, 0.1791], ["In", 0.25, 0.0, 0.1791], ["In", 0.0, 0.75, 0.1791], ["In", 0.25, 0.5, 0.1791], ["In", 0.5, 0.25, 0.1791], ["In", 0.75, 0.0, 0.1791], ["In", 0.5, 0.75, 0.1791], ["In", 0.75, 0.5, 0.1791], ["As", 0.125, 0.125, 0.1343], ["As", 0.375, 0.375, 0.1343], ["As", 0.125, 0.625, 0.1343], ["As", 0.375, 0.875, 0.1343], ["As", 0.625, 0.125, 0.1343], ["As", 0.875, 0.375, 0.1343], ["As", 0.625, 0.625, 0.1343], ["As", 0.875, 0.875, 0.1343], ["In", 0.0026, 0.9926, 0.0912], ["In", 0.2522, 0.2511, 0.0891], ["In", 0.9977, 0.5072, 0.0854], ["In", 0.2449, 0.7532, 0.089], ["In", 0.5004, 0.9974, 0.0902], ["In", 0.7426, 0.2591, 0.0889], ["In", 0.503, 0.5007, 0.088], ["In", 0.7537, 0.7475, 0.0865], ["As", 0.137, 0.3817, 0.0422], ["As", 0.3706, 0.1134, 0.0439], ["As", 0.0955, 0.8498, 0.0437], ["As", 0.3742, 0.6282, 0.0426], ["As", 0.6185, 0.3742, 0.0388], ["As", 0.8676, 0.1175, 0.0496], ["As", 0.6194, 0.8724, 0.0437], ["As", 0.8683, 0.627, 0.0334], ["In", 0.0179, 0.2244, 0.0129], ["In", 0.2083, 0.0028, 0.0111], ["In", 0.95, 0.7643, 0.9764], ["In", 0.2944, 0.4702, 0.9958], ["In", 0.4967, 0.2225, 0.9949], ["In", 0.7235, 0.0216, 0.0025], ["In", 0.5096, 0.7341, 0.995], ["In", 0.7152, 0.5217, 0.9878], ["N", 0.8369, 0.0124, 0.8659], ["O", 0.4001, 0.8351, 0.8283], ["Mg", 0.1405, 0.6801, 0.8219], ["N", 0.3539, 0.9931, 0.6621], ["O", 0.3719, 0.7052, 0.6292], ["Mg", 0.0997, 0.6485, 0.5236], ["Mg", 0.0455, 0.0584, 0.7439], ["Sc", 0.3205, 0.3524, 0.5943], ["Mg", 0.8889, 0.195, 0.543], ["Sc", 0.6767, 0.5869, 0.824], ["Sc", 0.5269, 0.9207, 0.7334], ["Mg", 0.1067, 0.3066, 0.7611], ["O", 0.6602, 0.1687, 0.9806], ["O", 0.3418, 0.9463, 0.5734], ["Mg", 0.5734, 0.3846, 0.7664], ["Mg", 0.0732, 0.3106, 0.5223], ["Sc", 0.3475, 0.2184, 0.815], ["O", 0.6234, 0.9197, 0.7827], ["N", 0.2398, 0.7457, 0.7131], ["Mg", 0.9357, 0.4777, 0.8331], ["Mg", 0.7635, 0.502, 0.7478], ["Sc", 0.8839, 0.7329, 0.8013], ["Mg", 0.7612, 0.9094, 0.7461], ["O", 0.4114, 0.3717, 0.7865], ["Mg", 0.8726, 0.0386, 0.8086], ["Mg", 0.7637, 0.0905, 0.6867], ["O", 0.4193, 0.239, 0.6226], ["O", 0.5395, 0.5115, 0.4913], ["Mg", 0.4946, 0.9674, 0.8137], ["O", 0.389, 0.9599, 0.7622], ["O", 0.1111, 0.3898, 0.9172], ["Mg", 0.7189, 0.894, 0.8341], ["O", 0.5171, 0.5825, 0.8174], ["O", 0.8224, 0.2755, 0.4992], ["Mg", 0.6446, 0.2102, 0.8217], ["Mg", 0.0747, 0.2211, 0.9314], ["Mg", 0.4707, 0.2048, 0.6795], ["O", 0.1171, 0.6215, 0.6193], ["Mg", 0.7488, 0.6465, 0.5603], ["Mg", 0.4763, 0.8432, 0.8871], ["O", 0.3296, 0.2141, 0.712], ["O", 0.9515, 0.5369, 0.8889], ["N", 0.625, 0.647, 0.9617], ["O", 0.8321, 0.7608, 0.9276], ["Mg", 0.459, 0.0254, 0.5492], ["Mg", 0.3387, 0.8649, 0.6238], ["Sc", 0.2431, 0.4663, 0.8028], ["O", 0.2599, 0.9069, 0.9614], ["O", 0.1668, 0.8357, 0.794], ["O", 0.2429, 0.3917, 0.6434], ["Sc", 0.3106, 0.0434, 0.7192], ["O", 0.1527, 0.9709, 0.7164], ["O", 0.3939, 0.3511, 0.9724], ["O", 0.0761, 0.5305, 0.8052], ["O", 0.6119, 0.2048, 0.4984], ["Mg", 0.075, 0.7755, 0.8952], ["Mg", 0.2668, 0.6383, 0.5912], ["O", 0.7412, 0.8116, 0.5573], ["O", 0.582, 0.0836, 0.5804], ["O", 0.8371, 0.364, 0.8605], ["Mg", 0.9248, 0.4824, 0.5353], ["Mg", 0.3159, 0.5924, 0.8991], ["O", 0.0038, 0.046, 0.6501], ["Mg", 0.2375, 0.5814, 0.729], ["Sc", 0.3122, 0.7963, 0.7676], ["O", 0.1961, 0.615, 0.477], ["O", 0.5223, 0.3431, 0.7051], ["Mg", 0.6824, 0.806, 0.9452], ["Mg", 0.1464, 0.7397, 0.6626], ["Mg", 0.4082, 0.9743, 0.9473], ["O", 0.5716, 0.6555, 0.5641], ["Mg", 0.9836, 0.1891, 0.677], ["Mg", 0.8599, 0.3465, 0.6107], ["Mg", 0.4683, 0.4334, 0.8418], ["Sc", 0.5895, 0.9936, 0.6504], ["Mg", 0.3986, 0.676, 0.8352], ["Mg", 0.3612, 0.3708, 0.7294], ["Sc", 0.1941, 0.1167, 0.5372], ["Sc", 0.6959, 0.3394, 0.5328], ["O", 0.989, 0.7079, 0.7532], ["Mg", 0.275, 0.9281, 0.8467], ["Mg", 0.2183, 0.3529, 0.8751], ["O", 0.579, 0.8431, 0.6299], ["O", 0.5587, 0.9483, 0.5114], ["O", 0.0919, 0.5545, 0.7003], ["O", 0.4863, 0.756, 0.7294], ["Mg", 0.6842, 0.3039, 0.6882], ["Sc", 0.1101, 0.1529, 0.8435], ["O", 0.1151, 0.1178, 0.9791], ["Mg", 0.7341, 0.8335, 0.6135], ["O", 0.8392, 0.2236, 0.6998], ["N", 0.121, 0.1728, 0.4867], ["O", 0.7469, 0.73, 0.8387], ["O", 0.8567, 0.5458, 0.7042], ["Mg", 0.1298, 0.874, 0.5731], ["Mg", 0.3816, 0.6982, 0.6879], ["Sc", 0.6909, 0.559, 0.4797], ["O", 0.6987, 0.552, 0.8792], ["O", 0.1767, 0.8668, 0.6272], ["N", 0.0028, 0.3385, 0.647], ["O", 0.6908, 0.7162, 0.4866], ["O", 0.7476, 0.2562, 0.5811], ["O", 0.9366, 0.2707, 0.9605], ["Sc", 0.9677, 0.7091, 0.604], ["Mg", 0.4582, 0.2617, 0.5132], ["Mg", 0.5178, 0.1008, 0.8795], ["O", 0.2059, 0.7408, 0.551], ["O", 0.37, 0.8365, 0.4778], ["O", 0.716, 0.3536, 0.7431], ["O", 0.6594, 0.9864, 0.7069], ["O", 0.5162, 0.8542, 0.9481], ["O", 0.902, 0.9905, 0.7247], ["O", 0.198, 0.2969, 0.5605], ["O", 0.4463, 0.6803, 0.8905], ["Mg", 0.8995, 0.6986, 0.7054], ["O", 0.1672, 0.1295, 0.9018], ["Mg", 0.2052, 0.2528, 0.6774], ["O", 0.7651, 0.7702, 0.7176], ["O", 0.9926, 0.7523, 0.8431], ["Mg", 0.569, 0.2411, 0.6007], ["O", 0.6097, 0.5517, 0.7443], ["O", 0.2663, 0.0852, 0.8314], ["Mg", 0.1585, 0.0026, 0.6574], ["Mg", 0.101, 0.5564, 0.9156], ["N", 0.1812, 0.2938, 0.818], ["Mg", 0.4584, 0.6004, 0.763], ["O", 0.9567, 0.3408, 0.5622], ["N", 0.7869, 0.9847, 0.6369], ["Mg", 0.8451, 0.1924, 0.8603], ["Mg", 0.3377, 0.1005, 0.6163], ["O", 0.9105, 0.8979, 0.4838], ["Mg", 0.29, 0.8614, 0.5256], ["Mg", 0.7087, 0.0433, 0.9], ["O", 0.5952, 0.9529, 0.8693], ["Mg", 0.3144, 0.1205, 0.892], ["Sc", 0.9333, 0.3787, 0.9093], ["N", 0.7576, 0.4989, 0.5286], ["Mg", 0.8615, 0.8952, 0.5379], ["O", 0.5258, 0.4275, 0.8988], ["O", 0.3827, 0.9789, 0.8903], ["O", 0.7639, 0.4029, 0.9401], ["Sc", 0.9145, 0.9253, 0.6724], ["O", 0.5295, 0.3525, 0.5575], ["O", 0.5008, 0.1332, 0.8217], ["N", 0.2991, 0.6304, 0.7879], ["O", 0.364, 0.263, 0.8725], ["O", 0.0924, 0.1971, 0.7187], ["Mg", 0.4996, 0.517, 0.5471], ["Mg", 0.7334, 0.102, 0.6], ["Mg", 0.8296, 0.6484, 0.8879], ["Mg", 0.8929, 0.387, 0.6911], ["O", 0.99, 0.2318, 0.8803], ["Sc", 0.1052, 0.4764, 0.6504], ["O", 0.0795, 0.4662, 0.5076], ["O", 0.4488, 0.1437, 0.9354], ["O", 0.0754, 0.6887, 0.9473], ["Mg", 0.6633, 0.0681, 0.5266], ["O", 0.8094, 0.6713, 0.6167], ["O", 0.9555, 0.377, 0.7512], ["Mg", 0.0469, 0.9048, 0.8268], ["O", 0.1563, 0.9569, 0.522], ["O", 0.7953, 0.1767, 0.8024], ["Mg", 0.1348, 0.9854, 0.9267], ["Mg", 0.532, 0.6949, 0.6182], ["O", 0.3907, 0.5413, 0.7114], ["O", 0.6189, 0.3743, 0.8239], ["Mg", 0.5628, 0.5832, 0.9109], ["Mg", 0.8779, 0.9192, 0.9127], ["O", 0.8507, 0.8878, 0.7938], ["O", 0.3621, 0.145, 0.5327], ["O", 0.2115, 0.4223, 0.7455], ["O", 0.0308, 0.057, 0.8017], ["Mg", 0.2547, 0.4727, 0.5105], ["Mg", 0.7783, 0.2706, 0.9711], ["Mg", 0.4372, 0.3119, 0.92], ["Mg", 0.1078, 0.8198, 0.739], ["O", 0.8338, 0.56, 0.7954], ["Mg", 0.8371, 0.2644, 0.758], ["O", 0.6671, 0.1965, 0.8813], ["O", 0.0096, 0.8962, 0.9417], ["O", 0.9709, 0.8658, 0.5807], ["Mg", 0.6298, 0.6944, 0.7128], ["O", 0.1932, 0.1538, 0.6309], ["Mg", 0.2184, 0.7398, 0.9651], ["O", 0.8139, 0.0509, 0.551], ["O", 0.6347, 0.1752, 0.6545], ["O", 0.6012, 0.6114, 0.6626], ["O", 0.9604, 0.6345, 0.5514], ["O", 0.9834, 0.7742, 0.6651], ["Mg", 0.7543, 0.5621, 0.6543], ["Mg", 0.606, 0.792, 0.5283], ["O", 0.7611, 0.4051, 0.6515], ["Mg", 0.083, 0.2507, 0.6014], ["N", 0.4553, 0.0275, 0.685], ["O", 0.3136, 0.4771, 0.8588], ["Mg", 0.9447, 0.0213, 0.5969], ["O", 0.3329, 0.5047, 0.5621], ["Sc", 0.0081, 0.5352, 0.7505], ["O", 0.2672, 0.5852, 0.9525], ["O", 0.0312, 0.1298, 0.5658], ["O", 0.1362, 0.9131, 0.8743], ["Mg", 0.532, 0.4967, 0.6925], ["O", 0.1845, 0.6626, 0.8782], ["O", 0.3488, 0.3612, 0.4808], ["O", 0.7469, 0.9578, 0.9472], ["Sc", 0.6833, 0.3808, 0.8834]]}, "definitions": "The barrier for holes is the channel's valence edge less the insulator's, and that for electrons is the insulator's conduction edge less the channel's. By our own rule, the glass's valence edge passes over one filled level for every 20 anions, which in oxides usually puts it 0.2 to 0.7 eV under the highest, and with nitrogen can put it further. Its conduction edge passes over up to as many empty levels that are spread over fewer than ten atoms.", "run_times": ["r²SCAN and HSE06 on the channel's crystal in our DFT code (8 atoms): 52 s on 16 vCPUs (AMD EPYC).", "melt, quench and vibrations of the glass with PET-MAD, 6 runs (123 atoms): 1,158 to 2,441 s each on 4 vCPUs (AMD EPYC, Intel Xeon).", "r²SCAN relaxation of the glass in our DFT code, 6 runs (123 atoms): 142 to 513 s each on 16 vCPUs (Intel Xeon).", "levels of the glass in our DFT code, once with HSE06 and twice with dielectric-dependent PBE0, 6 runs (123 atoms): 346 to 583 s each on 16 vCPUs (AMD EPYC).", "melt and quench of the insulator on the channel with PET-MAD, 10 runs (294 atoms): 1,305 to 1,691 s each on 16 vCPUs (AMD EPYC).", "r²SCAN relaxation of the stack in our DFT code, 10 runs (294 atoms): 395 to 929 s each on 16 vCPUs (AMD EPYC, Intel Xeon)."]}